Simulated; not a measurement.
{"step": "Rh(C2H4)2(acac)* → Rh(C2H4)(acac)* + C2H4*", "covered_by": "Si*, 16 in the cell, or 10.2 a nm²", "abbreviations": {"acac": "acetylacetonate, C5H7O2"}, "face": "Rh(111)", "about": "Part of a network of reactions for the thermal atomic layer deposition of Rh on itself. The slab was cut from the crystal at rev-vdW-DF2's lattice (a = 3.811 Å), and is 6.6 Å thick, with its lowest 50% of atoms held. In rev-vdW-DF2's tests of this slab with Cl, CO and an adatom, a finer k-mesh than the energies' moved an energy of adsorption by up to 0.01 eV (0.6%), a wider cell (where the site was the same) by 0.04 eV (2.1%), and more held layers by 0.06 eV (3.0%), where the percentages are of those energies' mean size. The clean slab has no moment in rev-vdW-DF2, but r²SCAN+rVV10 has a magnetic state that is 3 meV an atom lower, which isn't used.", "method": "Plane-wave PAW DFT in our DFT code. rev-vdW-DF2 made the structures and vibrations, from starts that learned potentials proposed, and r²SCAN+rVV10, optB88-vdW and RPBE are single points on those structures. optB88-vdW is close kin to rev-vdW-DF2, so their agreement shows little. RPBE has no dispersion, so it binds large fragments too weakly, to the slab and to each other. A star marks what is adsorbed. Energies are electronic, with no zero-point energy unless they say so. PET-MAD ran with D3 dispersion. The slab is Rh100, with its lowest 50 atoms held, in a cell of 1.57 nm² by 27.5 Å, with a dipole correction. Its k-mesh is 2×2 shifted for structures and 3×3 for energies, which are extrapolated from a Gaussian smearing of 0.2 eV. Each energy had a search for lower electronic states. rev-vdW-DF2's also tested for a magnet, and the other methods have spin only where it found one. In a bond or a structure the slab's atoms are marked (s) and the layer's (l), and z is from the slab's highest atom under the layer alone. Atoms count as bonded within 1.22 times the sum of their covalent radii plus 0.1 Å, and hollows of different stacking aren't told apart. Wavenumbers are with the slab held still, so by the reduced mass the stretch of a bond to one of its atoms is too low, by up to about half where that atom is much the lighter. The layer is held still too, so the stretch of a heavy atom's bond to one of its light atoms can be several times too low. The layer serves as the surface. Its atoms stay near their places in the lowest arrangement found in which all touch the slab, and none of the slab's moves by over about 1.8 Å. Each energy is taken against that layer alone. Whatever the equation names is added to the whole layer. Whether such a layer would form, or last at a process's temperature, isn't tested here. Each reactant and product is at its lowest found, in a cell of its own with the whole layer.", "the_layer_alone_in_rev-vdW-DF2": {"copies_by_their_bonds": {"Si to 3 Rh": 16}, "contacts_of_bonding_length_between_copies": {"Si–Si": 19}}, "search": "The learned potential PET-MAD began 32 scans, and refined the lowest. Another search began from a low pose of Rh(C2H4)2(acac)* that DFT had relaxed. DFT tried only the lowest few paths, and a lower one may exist. Moves between sites are taken to be faster than the step.", "known_errors": ["Against 15 barriers of small molecules on Ru, Rh, Ir and NiAl, derived from measurements (three are those of functionals that match molecular beams, one of them RPBE), the mean absolute error was 0.41 eV (46% of the mean size) in rev-vdW-DF2, 0.50 (55%) in r²SCAN+rVV10, 0.35 (39%) in optB88-vdW and 0.16 (18%) in RPBE. On average rev-vdW-DF2 put the 7 from the gas 0.56 eV (77%) too low, the 5 splittings on the surface 0.29 eV (31%) too low and the 3 recombinations 0.28 eV (22%) too high. In rev-vdW-DF2, 29 differences between them of over 0.2 eV (0.87 on average) were 58% off, and 86% had the right sign. So rev-vdW-DF2 missed our pass mark (0.2 eV and 25%, with differences under 50% off and 85% right in sign). RPBE met it. Trends between faces are barely tested. No measured case had a halogen, a precursor or a large ligand, or was on Mo or a silicide.", "In all 26 whole reactions that were checked against tabulated enthalpies (of metal halides, carbonyls and RuO₄), all four methods put the way from the gaseous precursor to the film too far uphill, by a mean 1.6 to 1.9 eV a molecule (47% to 57% of the mean size). Their spread doesn't show this error, and how it's shared among the steps is unknown.", "That check is of clean faces. Among spectators only two values were checked, water's binding among O on Ru and CO's barrier to burning among O on Rh (with 0.44 of a layer, against the measured 0.5), and the mean absolute error was 0.18 eV (20% of the mean size) in rev-vdW-DF2, 0.33 (37%) in r²SCAN+rVV10, 0.18 (21%) in optB88-vdW and 0.27 (30%) in RPBE. These are too few for a pass.", "A lower arrangement may exist. A fragment that is no step's reactant has seldom had such a start.", "Of 161 random states and tops on covered faces, a search twice as long from another seed found one lower by over 0.1 eV for 29 (18%), by 1.12 eV at most, and only a higher one for 25. It found one for 1 of the 2 that had none.", "In 14 random cases with no spin in the narrower cells, VASP's r²SCAN+rVV10 gave the saddles' heights over their two ends within 0.008 eV of this program's on average (1.0% of their mean size), and 0.04 eV at worst."], "outcome": "In DFT a rough band between a minimum of the reactants and one of the products showed no saddle above both, so the top is the highest minimum on it.", "top_above_the_reactants_eV": {"covered": {"rev-vdW-DF2": 0.63, "r²SCAN+rVV10": 0.73, "optB88-vdW": 0.55, "RPBE": 0.27, "range": "0.46 eV, 84% of their mean size (0.18 eV without RPBE)"}}, "top_above_the_free_molecule_eV": {"covered": {"rev-vdW-DF2": -3.05, "r²SCAN+rVV10": -3.55, "optB88-vdW": -3.23, "RPBE": -1.22, "range": "2.33 eV, 84% of their mean size (0.50 eV without RPBE)", "signs": "agree"}, "clean": {"rev-vdW-DF2": -2.08, "r²SCAN+rVV10": -2.67, "optB88-vdW": -2.06, "RPBE": 0.98}}, "rise_of_the_top_from_the_clean_face_eV": {"rev-vdW-DF2": -0.97, "r²SCAN+rVV10": -0.88, "optB88-vdW": -1.18, "RPBE": -2.19, "range": "1.31 eV, 100% of their mean size (0.30 eV without RPBE)", "signs": "agree"}, "rates": {"about": "By transition-state theory, at kT/h over the highest in free energy of the top and the two sides, with no tunnelling, diffusion or count of equivalent paths. Where two fragments meet, a constant is per site, and is to be multiplied by both coverages. The adsorbate's atoms vibrate harmonically on a rigid slab, with imaginary modes and those under 50 cm⁻¹ raised to that, which understates the entropy of what is loosely bound. They leave out the layer's own vibrations and the entropy of its arrangements. The products apart have no energy here, so no rise to them is counted.", "°C": [200, 300, 400], "forward": {"rev-vdW-DF2_zero_point_change_to_the_top_eV": -0.06, "rev-vdW-DF2_prefactor_over_the_top_at_300_°C_per_s": "3.4e+15", "log10_rate_constant_per_s": {"rev-vdW-DF2": [9.3, 10.5, 11.5], "r²SCAN+rVV10": [8.3, 9.7, 10.7], "optB88-vdW": [10.1, 11.2, 12.0], "RPBE": [13.0, 13.1, 13.1], "range": [4.7, 3.4, 2.4], "range_without_RPBE": [1.8, 1.5, 1.3]}}, "from_the_gas": {"about": "Of an ideal gas that is trapped at every collision, and then either leaves or takes this step, on 15 sites a nm².", "collisions_per_site_and_s_at_10_Pa": [5000.0, 4600.0, 4200.0], "log10_chance_per_collision": {"rev-vdW-DF2": [0.0, 0.0, 0.0], "r²SCAN+rVV10": [0.0, 0.0, 0.0], "optB88-vdW": [0.0, 0.0, 0.0], "RPBE": [0.0, 0.0, 0.0], "range": [0.0, 0.0, 0.0], "range_without_RPBE": [0.0, 0.0, 0.0]}}}, "in_rev-vdW-DF2": {"apart": {"Rh(C2H4)2(acac)*": "Rh to 2 Si; C to 1 Si; O to 1 Si (×2)"}, "along_the_path": {"before": {"eV_against_the_top_on_the_structures_mesh": -0.63, "parting_Rh1–C5_Å": 2.21, "bonded": "Rh to 2 Si; C to 1 Si; O to 1 Si (×2)"}, "top": {"eV_against_the_top_on_the_structures_mesh": 0.0, "parting_Rh1–C5_Å": 3.95, "bonded": "Rh to 3 Si; C to 1 Si; O to 1 Si (×2)"}, "after": {"eV_against_the_top_on_the_structures_mesh": 0.0, "parting_Rh1–C5_Å": 3.95, "bonded": "Rh to 3 Si; C to 1 Si; O to 1 Si (×2)"}}, "at_the_top": {"bonds_to_the_slab_Å": {"Rh1–Si(l)": [2.22, 2.33, 2.43], "C18–Si(l)": [1.97], "O19–Si(l)": [1.74], "O27–Si(l)": [1.74]}, "own_bonds_Å": {"C2–C5": 1.33, "Rh1–C8": 2.29, "Rh1–C11": 2.24, "C8–C11": 1.38, "C14–C18": 1.52, "C18–O19": 1.45, "C18–C20": 1.49, "C20–C22": 1.36, "C22–C23": 1.49, "C22–O27": 1.36}, "bader_charge_e": -2.78, "bader_charges_e": {"Rh1": -0.66, "C2": -0.05, "C5": -0.05, "C8": -0.09, "C11": -0.12, "C14": 0.03, "C18": -0.1, "O19": -1.26, "C20": -0.06, "C22": 0.52, "C23": 0.03, "O27": -1.33}, "work_function_eV": {"the_layer_alone": 5.13, "with_it": 4.37}, "wavenumbers_cm-1": "12i 24 30 66 73 81 82 89 101 107 113 118 149 156 173 192 200 221 243 259 281 284 290 309 361 395 453 534 540 565 621 681 745 788 797 800 893 895 923 929 936 947 959 1005 1008 1018 1025 1066 1157 1189 1191 1195 1255 1295 1329 1349 1358 1405 1412 1415 1417 1422 1427 1516 1589 1624 2912 2927 2962 2997 3018 3022 3025 3031 3035 3037 3093 3096 3101 3123 3124", "structure_Å": "Rh1 0.00 0.00 3.44; C2 -3.81 0.06 4.84; H3 -3.08 0.85 5.01; H4 -4.83 0.38 4.64; C5 -3.47 -1.23 4.87; H6 -4.21 -2.02 4.68; H7 -2.45 -1.56 5.06; C8 0.85 1.70 4.74; H9 0.04 2.42 4.85; H10 1.75 2.06 4.24; C11 0.86 0.51 5.45; H12 1.76 -0.09 5.53; H13 0.04 0.27 6.14; C14 2.11 -4.09 4.58; H15 1.85 -3.61 5.53; H16 1.22 -4.60 4.18; H17 2.89 -4.84 4.77; C18 2.60 -3.03 3.61; O19 1.49 -2.20 3.22; C20 3.73 -2.24 4.17; H21 4.40 -2.75 4.86; C22 3.89 -0.91 3.98; C23 4.89 -0.08 4.72; H24 5.57 0.43 4.01; H25 4.39 0.71 5.30; H26 5.49 -0.70 5.40; O27 3.13 -0.19 3.12; Si(l) 0.11 1.34 1.68; Si(l) 1.85 -0.88 2.15; Si(l) -1.08 -1.11 1.70; Si(l) 2.96 -3.58 1.75"}}, "notes": ["On the clean face, the reactants are still whole on both sides of the saddle, so it only changes how they're bound.", "Past the top further bonds part, to give Rh(C2H4)* + acac* + C2H4*, so the path doesn't end at the equation's products.", "The two faces' tops are bound in unlike ways, so their difference includes a change of path."], "doubts": ["Some of these results are doubtful; see the notes after them."], "notes_on_the_results": {"doubts": ["Rh(C2H4)2(acac)* moves an atom of the slab or the layer by 1.03 Å, so it doesn't simply lie on the face as that was cut.", "Rh(C2H4)2(acac)* is 0.28 eV higher in rev-vdW-DF2 in the lowest pose found with no bond past the usual limit.", "In rev-vdW-DF2 1 of 4 starts of Rh(C2H4)2(acac)* didn't stay as they were. The lowest of those became Rh(C2H4)2* + acac*, 0.32 eV above the given state, which may be short-lived."]}, "run_times": ["a search for a fragment's layers with the learned potential PET-MAD (133 atoms): 6,800 s on 16 vCPUs (Intel Xeon).", "anneals by molecular dynamics, and relaxations with a learned potential, and not DFT (116 atoms): 136 s on one shared H100.", "relaxations with a learned potential, and not DFT (116 atoms): 2 s on one shared H100.", "rev-vdW-DF2 relaxation of a slab in our DFT code, 5 runs (116 atoms): 105 to 184 s each on 16 vCPUs (AMD EPYC, Intel Xeon).", "rev-vdW-DF2 single point on a slab in our DFT code, with a search for lower electronic states, 4 runs (116 to 143 atoms): 72 to 3,864 s each on 16 vCPUs (AMD EPYC, Intel Xeon).", "a search for a fragment's poses with the learned potential PET-MAD (143 atoms): 3,587 s on 16 vCPUs (AMD EPYC).", "a search for a step's saddles with the learned potential PET-MAD, 2 runs (143 atoms): 4,134 to 6,337 s each on 16 vCPUs (AMD EPYC, Intel Xeon).", "rev-vdW-DF2 search for a saddle and its ends in our DFT code, with the learned potential PET-MAD choosing the steps, 3 runs (143 atoms): 6,670 to 9,212 s each on 16 vCPUs (Intel Xeon).", "r²SCAN+rVV10 single point on a slab in our DFT code, with a search for lower electronic states, 2 runs (116 to 143 atoms): 861 to 1,183 s each on 16 vCPUs (Intel Xeon).", "optB88-vdW single point on a slab in our DFT code, with a search for lower electronic states, 2 runs (116 to 143 atoms): 123 to 141 s each on 16 vCPUs (AMD EPYC, Intel Xeon).", "RPBE single point on a slab in our DFT code, with a search for lower electronic states, 2 runs (116 to 143 atoms): 174 to 378 s each on 16 vCPUs (Intel Xeon).", "rev-vdW-DF2 force constants of an adsorbate by finite differences in our DFT code, 5 runs (143 atoms): 1,730 to 4,553 s each on 16 vCPUs (Intel Xeon)."]}